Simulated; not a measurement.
{"formula": "CuCd(SeO3)2", "space_group": "P2_1/c", "property": "the gap and the moments in HISS, a hybrid with two range separations", "method": {"name": "a middle-range hybrid, starting from the crystal as relaxed in r²SCAN", "program": "dft", "run_in": "HISS", "in_general": "HISS has exact exchange only at middle range (Lucero et al., 2012). Spin–orbit coupling and zero-point motion are left out. Allowing for those, in our tests it usually beat HSE06 in main-group semiconductors above 1.5 eV (tetrahedral ones mostly within 0.3), copper and silver halides, and wide-gap ionic crystals, though there it stays too narrow. Narrower gaps were too wide, and transition-metal oxides' by up to 3 eV. The DFT code gives the levels and the moments, and our own scripts find the band edges among them.", "caveats": ["The authors of HISS fitted its three parameters partly to the band gaps of a small set of solids, and this crystal may have been among them."]}, "notes": ["The DFT code calculated the crystal as relaxed in r²SCAN, with no atom moved and in its magnetic order, in HISS, which has exact exchange only at middle range, on PBE: at most 36%, where two electrons are 0.8 Å apart, and none where they meet or are far apart."], "structure": {"cell": {"a": 7.495, "b": 10.497, "c": 7.285, "beta": 93.77}, "sites": [["Cu", "4e", 0.1842, 0.0837, 0.4755], ["Cd", "4e", 0.241, 0.0466, 0.0173], ["Se", "4e", 0.0657, 0.7217, 0.7471], ["Se", "4e", 0.4437, 0.6044, 0.1962], ["O", "4e", 0.0417, 0.6244, 0.9314], ["O", "4e", 0.0422, 0.6135, 0.5718], ["O", "4e", 0.141, 0.2063, 0.2726], ["O", "4e", 0.2842, 0.0134, 0.7101], ["O", "4e", 0.3678, 0.012, 0.3315], ["O", "4e", 0.4797, 0.633, 0.4236]], "relaxed_in": "r²SCAN", "starting_structure": "a measured one from the Crystallography Open Database"}, "values": {"band_gap_by_HISS_in_eV": 4.95, "excess_of_the_least_direct_gap_over_the_band_gap_by_HISS_in_eV": 0}, "notes_on_the_results": {"notes": ["Band gap (HISS): 4.95 eV, direct. That is in the zone of the magnetic cell, which is twice as large as the crystal's primitive cell and folds its bands. r²SCAN's own gap is 1.74 eV, and direct.", "Moments in HISS: Cu 0.78 (0.68 before) μB, with a net moment of 0.00 μB per formula unit."]}, "run_times": {"this_calculation": ["HISS single point with band energies (80 atoms, 4 k-points, bands at 1 k-point, spin-polarised): 74 min on 32 vCPUs (AMD EPYC)."]}}